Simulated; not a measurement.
{"formula": "SrH2", "space_group": "P6_3/mmc", "property": "electric field gradients and quadrupole couplings", "method": {"name": "r²SCAN", "program": "dft", "known_error": "In our tests on 74 crystals, 83 quadrupole couplings of various elements lay typically 10% from the measured ones, and within 25% four times in five, though small ones can be far off."}, "notes": ["The gradients are for atoms at rest. Vzz is the tensor's principal value of largest size. A coupling is the size of eQVzz/h, for the isotope's tabulated quadrupole moment Q (Stone, IAEA, INDC(NDS)-0833, 2021). A site's number counts its element's sites in the structure's order.", "Our tests had no ²H.", "The remaining notes are on the crystal's structure and ground state.", "A real form can lie above another if it is made at high pressure or temperature. DFT can also misrank two forms, as r²SCAN puts rutile above anatase, and hcp Co above bcc.", "The gap in r²SCAN is typically 20 to 30% too narrow, by our tests."], "values": {"sites": {"Sr": {"Vzz_1e21_V_per_m2": 8.76, "asymmetry": 0.0, "isotope": "87Sr", "quadrupole_coupling_size_MHz": 64.6, "highest_NQR_line_MHz": 10.8}, "H1": {"Vzz_1e21_V_per_m2": -0.051, "asymmetry": 0.0, "Vzz_axis": "along c (towards a neighbouring H)", "isotope": "2H", "quadrupole_coupling_size_MHz": 0.0035, "highest_NQR_line_MHz": 0.0026}, "H2": {"Vzz_1e21_V_per_m2": -0.196, "asymmetry": 0.0, "Vzz_axis": "along c", "isotope": "2H", "quadrupole_coupling_size_MHz": 0.014, "highest_NQR_line_MHz": 0.01}}}, "structure": {"cell": {"a": 4.107, "c": 5.698}, "sites": [["Sr", "2c", "1/3", "2/3", 0.25], ["H", "2a", 0, 0, 0], ["H", "2d", "1/3", "2/3", 0.75]], "relaxed_in": "r²SCAN", "starting_structure": "a calculated one from the Materials Project"}, "ground_state": {"method": "r²SCAN", "program": "dft", "energy_above_hull_meV_per_atom": 45, "magnetic_order": "none"}, "notes_on_the_results": {"notes": ["The remaining notes are on the crystal's structure and ground state.", "The crystal's relaxation began in space group Cmcm with 6 atoms in the primitive cell, and ended within 0.03 Å of the higher symmetry of space group P6_3/mmc.", "The crystal lies 45 meV per atom above another structure of this formula, a measured one (COD 4030810) in space group Pnma."]}, "run_times": {"this_property": ["r²SCAN single point with electric field gradients (6 atoms, 480 k-points): 4 s on 4 vCPUs (AMD EPYC)."]}}